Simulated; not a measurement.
{"formula": "Ba3SrTa2O9", "space_group": "P6_3/mmc", "property": "phonon spectrum", "method": {"name": "harmonic phonons by finite displacements in r²SCAN", "program": "Our DFT code for the forces and phonopy 4.13 for the interpolation, with our own scripts for the force constants and sums", "known_error": "In our tests of r²SCAN, 11 of 136 crystals with a measured structure had an imaginary mode, and in 7 crystals whose lowest mode was at 20i to 73i cm⁻¹, VASP's lay within 9 cm⁻¹ of it."}, "notes": ["The force constants are from frozen waves at 4 distinct wavevectors, on a superlattice that is at least 12 Å across.", "The LO–TO splitting is from Born charges and ε∞ found by perturbation theory in our DFT code with r²SCAN.", "The zone's boundary is listed only where a wave doubles the cell.", "The dispersion's lines are in the reciprocal axes of the conventional cell, and run from Γ up to the wave that doubles the primitive cell. A point with * is interpolated, which is least sure for the lowest branches, and can make a real mode imaginary. At ζ = 0 the longitudinal modes have their shift for that direction.", "A negative frequency is an imaginary one.", "The values leave out spin–orbit coupling.", "The remaining notes are on the crystal's structure and ground state.", "A real form can lie above another if it is made at high pressure or temperature. DFT can also misrank two forms, as r²SCAN puts rutile above anatase, and hcp Co above bcc.", "In a wide-gap oxide of Ti, V, Nb, Ta, Mo or W, the gap in r²SCAN is typically 0 to 15% below the measured edge of absorption, by our tests."], "caution": "Some of these results are doubtful; see the notes after them.", "structure": {"cell": {"a": 6.025, "c": 15.852}, "sites": [["Ba", "2b", 0, 0, 0.25], ["Ba", "4f", "1/3", "2/3", 0.1237], ["Sr", "2a", 0, 0, 0], ["Ta", "4f", "1/3", "2/3", 0.6564], ["O", "6h", 0.5178, 0.0356, 0.25], ["O", "12k", 0.1731, 0.3462, 0.6021]], "relaxed_in": "r²SCAN", "starting_structure": "a calculated one from the Materials Project"}, "values": {"has_imaginary_modes": true, "most_imaginary_frequency_cm-1": -121, "most_imaginary_at": "Γ", "highest_frequency_cm-1": 851, "optical_frequencies_at_gamma_cm-1": [-121, -113, -78, -69, -69, -64, -32, -32, 34, 34, 48, 51, 51, 68, 68, 68, 68, 70, 70, 74, 88, 90, 90, 90, 92, 96, 96, 101, 105, 124, 124, 141, 141, 152, 152, 154, 154, 161, 178, 178, 188, 188, 192, 193, 207, 212, 244, 277, 277, 277, 277, 289, 289, 289, 292, 292, 293, 293, 294, 294, 354, 367, 375, 424, 424, 424, 424, 443, 443, 443, 443, 509, 544, 544, 594, 678, 678, 679, 679, 685, 685, 685, 685, 803, 842, 843, 851], "frequencies_at_zone_boundary_cm-1": {"A": [-118, -118, -70, -70, -57, -57, -57, -57, 26, 26, 26, 26, 39, 39, 60, 60, 60, 60, 70, 70, 70, 70, 84, 84, 93, 93, 93, 93, 94, 94, 99, 99, 132, 132, 132, 132, 152, 152, 152, 152, 184, 184, 184, 184, 184, 184, 193, 193, 236, 236, 276, 276, 276, 276, 292, 292, 292, 292, 293, 293, 293, 293, 358, 358, 373, 373, 424, 424, 424, 424, 443, 443, 443, 443, 544, 544, 594, 594, 679, 679, 679, 679, 685, 685, 685, 685, 836, 836, 849, 849], "M": [-64, -44, -42, -40, 23, 50, 53, 61, 64, 65, 66, 67, 67, 70, 75, 78, 81, 82, 85, 85, 85, 86, 96, 96, 100, 107, 113, 113, 119, 121, 122, 129, 130, 132, 136, 151, 156, 160, 171, 172, 176, 179, 195, 201, 205, 209, 226, 226, 227, 229, 254, 258, 267, 268, 281, 281, 290, 298, 316, 317, 318, 320, 327, 330, 411, 411, 413, 415, 442, 442, 449, 452, 462, 471, 476, 481, 509, 514, 680, 680, 685, 685, 705, 715, 775, 794, 797, 813, 824, 834], "L": [-61, -61, -33, -33, 47, 47, 52, 52, 63, 63, 67, 67, 69, 69, 77, 77, 81, 81, 84, 84, 87, 87, 92, 92, 107, 107, 118, 118, 118, 118, 124, 124, 127, 127, 139, 139, 164, 164, 167, 167, 189, 189, 191, 191, 206, 206, 225, 225, 228, 228, 256, 256, 267, 267, 285, 285, 291, 291, 317, 317, 318, 318, 329, 329, 411, 411, 414, 414, 442, 442, 451, 451, 465, 465, 480, 480, 512, 512, 680, 680, 685, 685, 710, 710, 783, 783, 806, 806, 830, 830]}, "dispersion_cm-1": {"(ζ, 0, 0)": {"ζ = 0": [-121, -113, -78, -69, -69, -63, -32, -32, 0, 0, 0, 34, 34, 48, 51, 51, 68, 68, 68, 68, 70, 74, 88, 90, 90, 90, 92, 96, 96, 101, 105, 124, 124, 130, 141, 147, 152, 152, 154, 154, 161, 178, 188, 188, 192, 193, 202, 207, 212, 244, 277, 277, 277, 279, 289, 289, 289, 292, 292, 293, 293, 294, 354, 367, 375, 381, 424, 424, 424, 436, 443, 443, 443, 443, 509, 544, 544, 594, 678, 678, 679, 685, 685, 685, 685, 772, 803, 842, 843, 851], "ζ = 1/4*": [-90, -78, -70, -50, 32, 37, 41, 44, 47, 50, 51, 63, 64, 67, 71, 71, 73, 74, 76, 79, 84, 84, 87, 88, 90, 93, 95, 95, 100, 101, 117, 120, 131, 135, 136, 142, 145, 154, 157, 165, 179, 181, 186, 192, 193, 211, 212, 214, 216, 233, 267, 269, 278, 280, 283, 284, 286, 293, 301, 303, 304, 316, 341, 348, 397, 402, 419, 419, 438, 443, 443, 446, 449, 451, 491, 514, 530, 531, 679, 679, 685, 685, 696, 702, 743, 782, 802, 829, 833, 843], "ζ = 1/2": [-64, -44, -42, -40, 23, 50, 53, 61, 64, 65, 66, 67, 67, 70, 75, 78, 81, 82, 85, 85, 85, 86, 96, 96, 100, 107, 113, 113, 119, 121, 122, 129, 130, 132, 136, 151, 156, 160, 171, 172, 176, 179, 195, 201, 205, 209, 226, 226, 227, 229, 254, 258, 267, 268, 281, 281, 290, 298, 316, 317, 318, 320, 327, 330, 411, 411, 413, 415, 442, 442, 449, 452, 462, 471, 476, 481, 509, 514, 680, 680, 685, 685, 705, 715, 775, 794, 797, 813, 824, 834]}, "(ζ, ζ, 0)": {"ζ = 0": [-121, -113, -78, -69, -69, -63, -32, -32, 0, 0, 0, 34, 34, 48, 51, 51, 68, 68, 68, 68, 70, 74, 88, 90, 90, 90, 92, 96, 96, 101, 105, 124, 124, 130, 141, 147, 152, 152, 154, 154, 161, 178, 188, 188, 192, 193, 202, 207, 212, 244, 277, 277, 277, 279, 289, 289, 289, 292, 292, 293, 293, 294, 354, 367, 375, 381, 424, 424, 424, 436, 443, 443, 443, 443, 509, 544, 544, 594, 678, 678, 679, 685, 685, 685, 685, 772, 803, 842, 843, 851], "ζ = 1/3*": [24, 35, 35, 44, 44, 58, 62, 67, 67, 67, 67, 69, 71, 71, 77, 78, 79, 79, 81, 84, 86, 86, 90, 90, 98, 112, 115, 115, 119, 121, 121, 121, 121, 147, 150, 150, 155, 155, 166, 166, 169, 190, 190, 205, 208, 208, 216, 222, 242, 242, 259, 266, 268, 275, 275, 281, 291, 291, 315, 315, 325, 325, 344, 345, 366, 366, 428, 429, 442, 446, 458, 458, 465, 465, 481, 481, 504, 504, 681, 681, 685, 685, 706, 720, 786, 798, 798, 803, 824, 824], "ζ = 1/2": [-64, -44, -42, -40, 23, 50, 53, 61, 64, 65, 66, 67, 67, 70, 75, 78, 81, 82, 85, 85, 85, 86, 96, 96, 100, 107, 113, 113, 119, 121, 122, 129, 130, 132, 136, 151, 156, 160, 171, 172, 176, 179, 195, 201, 205, 209, 226, 226, 227, 229, 254, 258, 267, 268, 281, 281, 290, 298, 316, 317, 318, 320, 327, 330, 411, 411, 413, 415, 442, 442, 449, 452, 462, 471, 476, 481, 509, 514, 680, 680, 685, 685, 705, 715, 775, 794, 797, 813, 824, 834]}, "(0, 0, ζ)": {"ζ = 0": [-121, -113, -78, -69, -69, -63, -32, -32, 0, 0, 0, 34, 34, 48, 51, 51, 68, 68, 68, 68, 70, 70, 83, 90, 90, 90, 92, 94, 96, 96, 101, 105, 124, 124, 141, 141, 152, 152, 154, 154, 161, 178, 178, 188, 188, 192, 193, 212, 217, 244, 277, 277, 277, 277, 289, 289, 292, 292, 293, 293, 294, 294, 354, 365, 367, 375, 424, 424, 424, 424, 443, 443, 443, 443, 544, 544, 594, 594, 678, 678, 679, 679, 685, 685, 685, 685, 833, 842, 843, 851], "ζ = 1/4*": [-120, -114, -76, -66, -66, -65, -43, -43, 14, 14, 22, 34, 34, 47, 54, 54, 65, 65, 69, 69, 70, 70, 83, 88, 91, 91, 93, 95, 95, 96, 99, 101, 127, 127, 138, 138, 152, 152, 153, 153, 168, 180, 180, 187, 187, 192, 193, 199, 227, 242, 276, 276, 277, 277, 290, 290, 292, 292, 293, 293, 293, 293, 355, 362, 370, 375, 424, 424, 424, 424, 443, 443, 443, 443, 544, 544, 594, 594, 678, 678, 679, 679, 685, 685, 685, 685, 834, 839, 846, 851], "ζ = 1/2": [-118, -118, -70, -70, -57, -57, -57, -57, 26, 26, 26, 26, 39, 39, 60, 60, 60, 60, 70, 70, 70, 70, 84, 84, 93, 93, 93, 93, 94, 94, 99, 99, 132, 132, 132, 132, 152, 152, 152, 152, 184, 184, 184, 184, 184, 184, 193, 193, 236, 236, 276, 276, 276, 276, 292, 292, 292, 292, 293, 293, 293, 293, 358, 358, 373, 373, 424, 424, 424, 424, 443, 443, 443, 443, 544, 544, 594, 594, 679, 679, 679, 679, 685, 685, 685, 685, 836, 836, 849, 849]}}, "density_of_states": {"bin_width_cm-1": 50, "percent_of_modes": [4, 21, 11, 10, 6, 9, 6, 2, 7, 4, 3, 0, 0, 5, 2, 2, 4, 0], "percent_imaginary": 4.1}, "mean_frequency_cm-1": null, "zero_point_energy_meV_per_atom": null, "vibrational_entropy_J_per_K_mol_atoms": null, "isochoric_heat_capacity_J_per_K_mol_atoms": null}, "ground_state": {"method": "r²SCAN", "program": "our DFT code", "energy_above_hull_meV_per_atom": 15, "magnetic_order": "none"}, "notes_on_the_results": {"notes": ["There are imaginary modes at 4 of the 4 wavevectors that were calculated. The lowest calculated mode is 121i cm⁻¹ at Γ. It has 100% of its kinetic energy on O, and moves the atoms mostly perpendicular to c. O moves furthest. So the crystal would distort at 0 K, unless zero-point motion prevents it. Heat can make such a structure stable, which harmonic phonons can't show.", "The optical frequencies at Γ are without the shift of the longitudinal modes, which takes none above the highest.", "The sums over the modes don't count as values, since they need every mode to be real. With every imaginary mode, which is 4.1% of all, taken as a real one of the same size, the sums over the zone give a mean frequency of 279 cm⁻¹, a zero-point energy of 51.9 meV per atom, and at 298 K an entropy of 29.3 and a heat capacity of 20.6 J/(K·mol of atoms). The lowest gap in the spectrum runs from 244 to 254 cm⁻¹.", "The remaining notes are on the crystal's structure and ground state.", "The crystal lies 15 meV per atom above another structure of this formula, a measured one (COD 2020162) in space group P6_3/m."]}, "run_times": {"this_property": ["Our DFT code, r²SCAN single point (30 atoms, 32 k-points): 23 s on 4 vCPUs (AMD EPYC).", "Our DFT code, r²SCAN single point, 49 runs: from 15 s (30 atoms, 32 k-points) to 41 s (60 atoms, 16 k-points) on 16 vCPUs (AMD EPYC), summing to 23 min.", "Our DFT code, r²SCAN DFPT permittivity and Born charges with their ground state (30 atoms, 32 k-points, further k-points of its own for the field's response): 29 s on 16 vCPUs (AMD EPYC).", "phonopy, phonon spectrum and thermal properties from given force constants (30 atoms): 5 s on 4 vCPUs (AMD EPYC).", "phonopy, phonon density of states from given force constants (30 atoms): 3 s on 4 vCPUs (AMD EPYC).", "phonopy, phonon dispersion from given force constants (30 atoms): 2 s on 4 vCPUs (AMD EPYC).", "Together these used 6.4 vCPU-hours."]}}